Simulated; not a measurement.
{"formula": "Al(OH)2Cl·2H2O", "space_group": "C2/c", "property": "effective masses", "method": {"name": "r²SCAN+rVV10 without spin–orbit coupling or phonons, as the bare bands' conductivity masses, averaged over each edge's carriers at 300 K", "program": "The DFT code and BoltzTraP2 26.3.1", "known_error": "We have no test on bands as narrow as its holes', whose masses depend strongly on the functional, and whose real carriers often hop as small polarons, while in our tests the electrons' masses of 12 semiconductors were 8% off HSE06's."}, "notes": ["A carrier's mass is the harmonic mean over directions.", "The distance to the next band is the least at one k-point, among the states within 0.1 eV of the edge.", "Coordinates of k are in the reciprocal axes of the conventional cell.", "The remaining notes are on the crystal's structure and ground state.", "The gap in r²SCAN+rVV10 is typically 20 to 30% too narrow, by our tests."], "caution": "Some of these results are doubtful; see the notes after them.", "structure": {"cell": {"a": 8.731, "b": 13.146, "c": 5.123, "beta": 124.44}, "sites": [["Al", "4e", 0, 0.0506, 0.25], ["O", "8f", 0.1399, 0.0399, 0.6851], ["O", "8f", 0.1503, 0.1642, 0.2705], ["H", "8f", 0.0906, 0.2166, 0.1055], ["H", "8f", 0.2492, 0.0769, 0.8429], ["H", "8f", 0.268, 0.1502, 0.2961], ["Cl", "4e", 0, 0.6648, 0.25]], "relaxed_in": "r²SCAN+rVV10", "starting_structure": "a measured one from the Crystallography Open Database"}, "values": {"electron_mass_mₑ": 0.49, "electron_masses_by_direction_mₑ": {"at 10° from [10−1]": 0.47, "at 24° from [101]": 0.5, "along b": 0.51}, "electron_density_of_states_mass_mₑ": 0.49, "effective_density_of_conduction_states_at_300_K_per_cm3": 8.5e+18, "conduction_bottom_at": "Γ", "distance_to_the_next_conduction_band_eV": 2.45, "hole_mass_mₑ": 17, "hole_masses_by_direction_mₑ": {"at 16° from the normal to the ab plane": 13, "along b": 13, "at 16° from a": 40}, "hole_density_of_states_mass_mₑ": 20, "effective_density_of_valence_states_at_300_K_per_cm3": 2.3e+21, "valence_top_at": "zone-boundary point k = (0.5, 0.5, −0.5)", "distance_to_the_next_valence_band_eV": 0.0}, "ground_state": {"method": "r²SCAN+rVV10", "program": "dft", "energy_above_hull_meV_per_atom": 8, "magnetic_order": "none"}, "notes_on_the_results": {"notes": ["HSE06 puts the valence top at zone-boundary point k = (0.5, 0.5, 0), so the holes' masses may differ from these."]}, "run_times": {"this_property": ["r²SCAN+rVV10 single point with band energies, 5 runs (24 atoms, 45 k-points): from 9 s to 15 s (both of those: bands at 320 k-points) on 16 vCPUs (AMD EPYC), summing to 58 s.", "r²SCAN+rVV10 single point with band energies (24 atoms, 45 k-points, bands at 1 k-point): 9 s on 4 vCPUs (AMD EPYC).", "BoltzTraP2, band interpolation and Boltzmann transport (24 atoms, 8 bands, 493 irreducible k-points): 5 s on 4 vCPUs (AMD EPYC).", "Together these used 16 vCPU-minutes."]}}